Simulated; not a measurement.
{"formula": "Sn3Bi8", "space_group": "P-1", "property": "Bader charges", "method": {"name": "r²SCAN+rVV10, with Bader's analysis of the density", "program": "our DFT code", "known_error": "In our tests on over 100 crystals, our DFT code's and VASP's mean charges of an element differed by 0.01 e in the median, and by about 0.3 e at most, in perchlorates, where our DFT code's match a calculation with all the electrons."}, "notes": ["Sites are numbered by element in the order of the structure's list, and are given only where an element's atoms differ by 0.05 e or more.", "A Bader charge is not an oxidation state: in a salt it's usually smaller, and in an alloy it also counts how the atoms share the space.", "Our own script averages the atoms' charges, and gives any maximum of the density on a bond between two like atoms of a non-metal or metalloid to those atoms.", "Electrons between the atoms, as in an electride, count as an atom's unless the density has a maximum there.", "The values leave out spin–orbit coupling."], "caution": "The crystal's structure or ground state is in some doubt; see the notes after the results.", "values": {"mean_charges_e": {"Sn": 0.07, "Bi": -0.02}, "charges_of_unlike_sites_e": {"Sn1": 0.03, "Sn2": 0.08, "Bi1": -0.02, "Bi2": 0.0, "Bi3": -0.07, "Bi4": -0.02}, "mean_basin_volumes_Å3": {"Sn": 28.3, "Bi": 32.9}}, "structure": {"cell": {"a": 4.634, "b": 6.994, "c": 12.522, "alpha": 75.1, "beta": 85.89, "gamma": 62.64}, "sites": [["Sn", "1a", 0, 0, 0], ["Sn", "2i", 0.323, 0.2246, 0.0991], ["Bi", "2i", 0.0539, 0.1206, 0.3441], ["Bi", "2i", -0.1274, 0.7889, 0.2695], ["Bi", "2i", 0.4631, 0.4482, 0.8475], ["Bi", "2i", 0.4222, 0.318, 0.4785]], "relaxed_in": "r²SCAN+rVV10", "starting_structure": "a calculated one from the Alexandria database"}, "ground_state": {"method": "r²SCAN+rVV10", "program": "our DFT code", "energy_above_hull_meV_per_atom": 95, "magnetic_order": "none"}, "notes_on_the_results": {"notes": ["The remaining notes are on the crystal's structure and ground state.", "The crystal's relaxation moved far from the starting structure.", "Started from a learned potential's guess instead, DFT relaxes the crystal into another form, with space group C2/m and 32.42 Å³ per atom, which is 29 meV per atom lower, and which the energy above the hull doesn't count."]}, "run_times": {"this_property": ["Our DFT code, r²SCAN+rVV10 single point with Bader charges (11 atoms, 288 k-points): 62 s on 16 vCPUs (Intel Xeon)."]}}